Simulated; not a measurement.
{"formula": "LiRhIn2", "space_group": "Fm-3m", "property": "optical response and colour of a metal", "method": {"name": "r²SCAN", "program": "dft", "known_error": "In our tests on 21 metals, its reflectance near 633 nm missed the measured one by 4 percentage points in the median, but by 19 to 28 in copper, TiN and AuAl₂, and in an earlier test by 38 in VN."}, "notes": ["The spectrum is that of independent particles, without local fields or spin–orbit coupling. The free electrons' damping isn't calculated, but taken as 0.1 eV. The transitions between bands are smeared by 0.1 eV, and their lifetimes, which would smooth peaks and dips, are left out.", "A reflectance is a flat surface's at normal incidence, and the colour is that of its mirror reflection in daylight. They and ε are means over polarisations. The film is free-standing and has that mean ε, and the sunlight is AM1.5G. The sphere is far smaller than the wavelength, and a value for a range is a mean over photon energy. The dip is the lowest clear local minimum from 390 to 750 nm, and its place is only rough.", "The lowest plasmon is taken as the first energy at which ε₁ rises through zero with an ε₂ under 2, or under 5 if that zero is sharp. The strongest peak of energy loss can lie far higher. Over 8 eV ε₁ often grazes zero, so the plasmon can be many eV wide, and another zero could have counted. Its energy hasn't been tested against measurement."], "values": {"unscreened_plasma_energy_of_free_electrons_eV": 7.14, "lowest_plasmon_eV": 11.94, "interband_onset_eV": null, "reflectance_percent": {"450 nm": 46, "550 nm": 41, "633 nm": 41, "650 nm": 41}, "permittivity_at_633_nm": {"ε1": -0.48, "ε2": 8.9}, "dip_in_reflectance": {"wavelength_nm": 520, "reflectance_percent": 40}, "interband_ε2": {"0.5 eV": 25, "0.75 eV": 15, "1 eV": 6.0, "1.25 eV": 3.6, "1.5 eV": 3.0, "2 eV": 8.6, "3 eV": 13, "5 eV": 8.5}, "plasmonic_quality_−ε1/ε2_at_633_nm": 0.05, "colour_CIELAB": {"L*": 70, "a*": 3, "b*": -4, "C*": 5}, "sunlight_absorbed_by_an_opaque_piece_percent": 34, "daylight_through_a_10_nm_film_percent": 40, "absorption_of_a_small_sphere_in_water_um2_per_um3": {"400 to 700 nm": 21, "700 to 1350 nm": 8.3}, "mean_interband_ε2_from_800_to_2500_nm": 9.2}, "structure": {"cell": {"a": 6.463}, "sites": [["Li", "4a", 0, 0, 0], ["Rh", "4b", 0.5, 0.5, 0.5], ["In", "8c", 0.25, 0.25, 0.25]], "relaxed_in": "r²SCAN", "starting_structure": "a calculated one from the Materials Project"}, "ground_state": {"method": "r²SCAN", "program": "dft", "energy_above_hull_meV_per_atom": 0, "magnetic_order": "none"}, "notes_on_the_results": {"notes": ["The mean ε₁ first rises through zero at 2.08 eV, but with an ε₂ of 9.7 that is too damped to count as a plasmon. The lowest zero that is sharp, or has little loss, is the plasmon at 11.94 eV.", "Up to 8 eV, the mean ε₂ of the transitions between bands has local peaks of 13 at 2.9 eV and 12 at 5.8 eV. It is already over 1 at 0.3 eV, the lowest energy that is looked at, so no onset is given. A clear window, in which it stays under 1 just above the plasmon, is looked for only where the plasmon lies under 5 eV.", "Between 0.5 and 5 eV, a small sphere of it in water absorbs with its most prominent peak at 3.74 eV, where its cross-section for each volume is 61 μm² per μm³ and ε is −1.4 + 5.7i. The sphere's plasmon needs ε₁ near −3.5 and a small ε₂."]}, "run_times": {"this_property": ["r²SCAN single point with independent-particle optics (4 atoms, 1,024 k-points, 26 empty bands): 65 s on 4 vCPUs (AMD EPYC)."]}}